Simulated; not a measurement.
{"formula": "ZnSnN2", "space_group": "I-42d", "property": "Mössbauer parameters", "of": {"nucleus": "119Sn"}, "method": {"name": "r²SCAN", "program": "dft", "known_error": "In our tests its isomer shifts missed 27 measured ones by 0.12 mm/s on average, and its splittings were typically a quarter off, and too large for tin(II)."}, "notes": ["The parameters are for atoms at rest. The splitting has the sign of eQVzz, for the excited nucleus's tabulated quadrupole moment Q of −132 mb (Stone, IAEA, INDC(NDS)-0833, 2021).", "The isomer shift is against CaSnO₃ or SnO₂, from the density at the nucleus by a straight line that is fitted to measured shifts. How well it ranks similar crystals hasn't been tested.", "Spin–orbit coupling is left out, which can move the gradients at and beside Sn. In our tests it moved some heavy elements' by next to nothing, and Bi's in Bi₂Se₃ by over half."], "caution": "The crystal's structure or ground state is in some doubt; see the notes after the results.", "values": {"sites": {"Sn": {"isomer_shift_mm_per_s": 1.0, "quadrupole_splitting_mm_per_s": 0.15, "Vzz_1e21_V_per_m2": -1.87, "asymmetry": 0, "Vzz_axis": "along c"}}}, "structure": {"cell": {"a": 4.746, "c": 9.574}, "sites": [["Zn", "4a", 0, 0, 0], ["Sn", "4b", 0, 0, 0.5], ["N", "8d", 0.2469, 0.25, 0.125]], "relaxed_in": "r²SCAN", "starting_structure": "a calculated one from the Open Quantum Materials Database"}, "ground_state": {"method": "r²SCAN", "program": "dft", "energy_above_hull_meV_per_atom": 8, "magnetic_order": "none"}, "notes_on_the_results": {"notes": ["By Löwdin's projections, Sn's valence shell holds 1.00 s and 1.77 p electrons, of which the p orbital along the axis of Vzz holds 0.59 electrons, and the two across it 0.59 each on average. These counts move charge from anions to cations, so they compare only between sites with like neighbours, and to about 0.03 electron. So small an imbalance says little about the gradient. In a few test crystals an s electron was worth about +3.6 mm/s of shift, and a p electron −0.4.", "The remaining notes are on the crystal's structure and ground state.", "The crystal lies 8 meV per atom above another structure of this formula, one from the Materials Project in space group Pna2_1.", "In r²SCAN, a gap as narrow as this crystal's is often half the real one, or less."]}, "run_times": {"this_property": ["r²SCAN single point with electric field gradients (8 atoms, 400 k-points): 10 s on 4 vCPUs (AMD EPYC).", "r²SCAN single point (8 atoms, 400 k-points): 5 s on 4 vCPUs (AMD EPYC).", "Together these used 60 vCPU-seconds."]}}